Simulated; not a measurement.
{"formula": "Sb3PoBr7", "space_group": "Cm", "property": "relaxed structure and formation energy", "method": {"name": "r²SCAN+rVV10", "program": "our DFT code", "known_error": "On layered crystals in our tests, it missed measured formation enthalpies by 0.08 eV per atom and volumes by 1.9% on average."}, "notes": ["A learned potential took the relaxation's first steps, and DFT finished it. No distortion of lower symmetry was looked for, except any that an order of spins or orbitals brings, so the crystal may be unstable against one.", "The values with spin–orbit coupling rest on a further run, with no atom moved. All the others leave it out. In our tests on six compounds, our DFT code and VASP differed by 0.01 eV per atom on average in the coupling's effect on the formation energy.", "The hull is built from a list of measured and predicted phases of these elements, in the same method. Most of those were relaxed by a learned potential and then loosely by DFT, which in a few left the potential's cell as it was.", "Without spin–orbit coupling, which lowers free atoms of Tl, Pb, Bi and Po, the cohesive energy is too high.", "The density takes Po's mass number as 209.", "A label such as Sb1 counts that element's sites, in the structure's order.", "Our list of phases has no other structure of this formula, so none was compared.", "Nearly all the compounds of Po from which the hull is built are copies of like elements' compounds, so a missing competing phase is likelier than usual.", "Polonium has no stable isotope, so this crystal is radioactive.", "Without spin–orbit coupling, the gap in r²SCAN+rVV10 of a compound of Pb, Bi or Po can be far wider than the real one, as it is in PbTe and Bi₂Te₃.", "With spin–orbit coupling a gap in r²SCAN+rVV10 is usually too narrow, so it needn't be nearer the real one than the gap without."], "values": {"formation_energy_eV_per_atom": -0.548, "energy_above_hull_meV_per_atom": 36, "cohesive_energy_eV_per_atom": 2.48, "band_gap_eV": 1.69, "gap_is_direct": false, "least_direct_gap_eV": 1.72, "density_g_per_cm3": 5.0, "volume_Å3_per_atom": 34.22, "magnetic_order": "none", "formation_energy_with_spin_orbit_eV_per_atom": -0.529, "band_gap_with_spin_orbit_eV": 1.26, "least_direct_gap_with_spin_orbit_eV": 1.37, "dimensions_of_bonding": 2, "is_polar": true, "nearest_neighbours_Å": {"Sb–Br": 2.68, "Sb–Po": 2.98}, "neighbours": {"Sb1": "5 Br (2 at 2.68, 2 at 3.02 and 1 at 3.14 Å) and 1 Po at 2.98 Å", "Sb2": "5 Br at 2.68 to 3.07 Å and 1 Po at 3.03 Å", "Po": "3 Sb (1 at 2.98 and 2 at 3.03 Å)", "Br1": "3 Sb (2 at 3.07 and 1 at 3.14 Å)", "Br2 and Br3": "2 Sb at 2.82 to 2.83 Å (92 to 94° apart)", "Br4 and Br5": "2 Sb (1 at 2.68 and 1 at 3.02 to 3.05 Å) (91 to 93° apart)"}, "lowest_mixture_of_other_formulas": [{"formula": "SbBr3", "space_group": "P2_1/c", "share_of_atoms": 0.727, "formation_energy_eV_per_atom": -0.669, "structure_is_from": "our own calculations"}, {"formula": "SbPoBr", "space_group": "P3m1", "share_of_atoms": 0.273, "formation_energy_eV_per_atom": -0.355, "structure_is_by_analogy": true}], "energy_above_that_mixture_meV_per_atom": 36}, "structure": {"cell": {"a": 12.916, "b": 8.191, "c": 9.655, "beta": 132.51}, "sites": [["Sb", "2a", 0, 0, 0], ["Sb", "4b", 0.2344, 0.2523, 0.5066], ["Po", "2a", 0.9649, 0, 0.6618], ["Br", "2a", -0.0022, 0, 0.3235], ["Br", "2a", 0.4364, 0, 0.6628], ["Br", "2a", 0.5298, 0, 0.3392], ["Br", "4b", 0.1919, 0.2388, 0.1555], ["Br", "4b", 0.2687, 0.2495, 0.8136]], "relaxed_in": "r²SCAN+rVV10", "before_relaxation": {"source": "a guess, made by putting other elements into another crystal's structure, with its cell estimated from like compounds, by learned potentials and a fit to DFT's volumes", "space_group": "Cm", "cell": {"a": 13.682, "b": 8.194, "c": 9.957, "beta": 133.38}, "sites": [["Sb", "2a", 0, 0, 0], ["Sb", "4b", 0.2359, 0.2533, 0.5114], ["Po", "2a", 0.9586, 0, 0.6646], ["Br", "2a", 0.0145, 0, 0.3348], ["Br", "2a", 0.4267, 0, 0.6594], ["Br", "2a", 0.5389, 0, 0.3492], ["Br", "4b", 0.1824, 0.2374, 0.1548], ["Br", "4b", 0.2734, 0.2501, 0.8119]]}}, "notes_on_the_results": {"notes": ["Through its 5 Br, each Sb shares edges with 2 Sb, and corners with 2 Sb (Sb–Br–Sb 91 to 92°). That count leaves out Po.", "The strongest bonds, judged by their lengths, form layers, and the shortest contact between those is Po–Br at 3.57 Å.", "The formation energy is relative to rhombohedral Sb, simple cubic Po and solid Br₂.", "The SbBr₃ in the mixture lies 6 meV per atom below a measured form, which is in space group Pnma (COD 1534382).", "The relaxed crystal is itself among the listed phases, one built by analogy with a form of Sb₃TeBr₇.", "No moments survive from a start with parallel spins.", "The band gap is indirect, from the zone-boundary point k = (0.5, 0.5, −0.5) to the zone-boundary point k = (1, 0, −0.5). The least direct gap lies at the zone-boundary point k = (1, 0, −0.5). Here k is in the reciprocal axes of the conventional cell."]}, "run_times": {"relaxation_and_ground_state": ["The learned potential PET-MAD, first guess at the structure, which DFT may not use (11 atoms): 7 s on 4 vCPUs (AMD EPYC).", "Our DFT code, r²SCAN+rVV10 single point, 2 runs (11 atoms): 49 s (16 k-points) and 2.1 min (3×3×3 k-mesh, spin-polarised) on 4 vCPUs (Intel Xeon).", "Our DFT code, r²SCAN+rVV10 relaxation, 2 runs (11 atoms): 61 s (108 k-points, 3 steps) and 2.4 min (3×3×3 k-mesh, 17 steps) on 16 vCPUs (Intel Xeon).", "Our DFT code, r²SCAN+rVV10 single point with band energies, 2 runs (11 atoms, 3×3×3 k-mesh): 21 s (bands at 48 k-points) and 43 s (bands at 78 k-points) on 16 vCPUs (Intel Xeon).", "Our DFT code, r²SCAN+rVV10+SOC single point with band energies, 2 runs (11 atoms, 16 k-points): 35 s (bands at 9 k-points) and 10 min (with a search for the band edges over many further k-points) on 16 vCPUs (Intel Xeon).", "Together these used 4.3 vCPU-hours."]}}